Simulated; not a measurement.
{"formula": "Ge3N4", "space_group": "P6_3/m", "property": "point defect", "of": {"defect": "Ce on Ge's site"}, "method": {"name": "HSE06 supercell at one k-point, with the atoms held where r²SCAN left them after a search in PBEsol, and corrected for its size", "program": "VASP 6.6.1, with our DFT code for the band gap and the permittivities, and pydefect 0.10.1 for the correction", "known_error": "Levels of a 4f shell weren't checked against measurement, but in r²SCAN Eu's lay 1.1 and 2.9 eV nearer the valence band, in two crystals, than an empirical model of spectra puts them."}, "notes": ["Charges from +4 to −4 were calculated, in a supercell of 84 atoms whose images lie 10.1 Å apart. There, at one mean-value k-point, away from Γ, VASP relaxed 33 defect structures with PBEsol, and then, with r²SCAN, the best at each charge that the defect held. A relaxation stops, often at its first step in the second functional, once it is predicted to gain under 4 meV more in the first or 8 meV in the second, and that gain is counted. One that runs out of steps may have up to 50 meV left. The size correction (after Kumagai and Oba) uses a static permittivity of 9.2 to 9.4 by axis.", "VASP then ran HSE06 on six of the defect's structures and on the perfect cell, with the atoms held. Those are the states that were stable in r²SCAN or might become so, and the hybrid hasn't tested any other charge. The valence-band top is the perfect cell's highest level, moved by r²SCAN's step from its k-point to the true top, and the gap of 3.7 eV is HSE06's by our DFT code.", "An electron that might trap itself beside it wasn't sought. Only the nearest neighbours are listed, so longer bonds may be left out.", "The remaining notes are on the crystal's structure and ground state.", "The gap in r²SCAN is typically 20 to 30% too narrow, by our tests."], "caution": "Some of these results are doubtful; see the notes after them.", "values": {"host_band_gap_eV": 3.7, "stable_charges": null, "transition_levels": [{"charges": "+3/+1", "above_valence_band_eV": null, "below_conduction_band_eV": null}, {"charges": "+1/0", "above_valence_band_eV": 0.36, "below_conduction_band_eV": 3.34}, {"charges": "0/-1", "above_valence_band_eV": 3.1, "below_conduction_band_eV": 0.6}]}, "structure": {"cell": {"a": 8.044, "c": 3.08}, "sites": [["Ge", "6h", 0.1714, 0.4063, 0.25], ["N", "2c", "1/3", "2/3", 0.25], ["N", "6h", 0.3306, 0.3028, 0.25]], "relaxed_in": "r²SCAN", "starting_structure": "a calculated one from the Materials Project"}, "ground_state": {"method": "r²SCAN", "program": "our DFT code", "energy_above_hull_meV_per_atom": 0, "magnetic_order": "none"}, "notes_on_the_results": {"notes": ["The study in r²SCAN has these doubts. The closed shell at a charge of +2 came out unstable beside a stable open one, from whose structure it wasn't started. So a lower form or spin of it may have been missed, and its energy and levels aren't settled. The hybrid ran only on its structures, so a level beside a charge of +2 isn't settled here either.", "As the Fermi level rises through the gap, the defect's charge seems to go from +3 to +1, then 0, then −1. (+3/+1) isn't settled, and came out 0.07 eV above the valence-band top and 3.63 eV below the conduction-band bottom. It takes more than one electron at once (negative U), and there the charge +2 lies 0.41 eV higher. (+1/0) lies 0.36 eV above the valence-band top and 3.34 eV below the conduction-band bottom. (0/−1) lies 3.10 eV above the valence-band top and 0.60 eV below the conduction-band bottom.", "Counting from the valence-band top, the study from r²SCAN's energies, in the same gap, has (+3/+1) at 0.24 eV; (+1/0) at 0.55 eV; (0/−1) at 3.27 eV. Not all of that study's levels are settled.", "At a charge of 0, it has 4 N at 2.13 to 2.20 Å, where Ge had 4 N at 1.84 Å, and lies 0.3 Å off the site. At a charge of −1, with one unpaired electron and 95% of the atoms' spin on one Ce, it has 4 N at 2.21 Å, where Ge had 4 N at 1.84 Å, and lies 0.3 Å off the site. At a charge of +1, with one unpaired electron and 58% of the atoms' spin on one N, it has 4 N at 2.08 to 2.23 Å, where Ge had 4 N at 1.84 Å, and lies 0.3 Å off the site. At a charge of +3, with one unpaired electron and 57% of the atoms' spin on one N, it has 4 N at 2.15 to 2.47 Å, where Ge had 4 N at 1.84 Å (of which 1 N is now 3.49 Å away), and lies 1.7 Å off the site, and one N atom has moved 1.8 Å off its site.", "At a charge of +3, HSE06 leaves a force of 1.8 eV/Å, net of any in the perfect cell, on an atom, so that state might gain up to some tenths of an eV by relaxing.", "Where Ce has a partly filled d or f shell, its levels are less sure, since its structures and spins are r²SCAN's, and a hybrid too can misplace such a shell. Spin–orbit coupling is left out, though it is strong in the f shell of Ce. That near the valence-band top, and at so high a charge, (+3/+1) may not lie in the gap at all, given the error of the correction for the cell's size.", "In the study in r²SCAN, but for the move of the valence-band top to HSE06's, the last hole at a charge of +1 is bound hardly more deeply, if at all, than one that traps itself in the perfect crystal, which gains 0.29 eV with its self-interaction avoided. So it may belong or pass to the host, and that charge may not be stable. HSE06 often makes so wide a gap too narrow, by a few tenths of an eV or, in the widest, by over 2 eV, so levels may lie further from one edge or both than is given, and one just inside the true gap may be missed."]}, "run_times": {"this_property": ["Our DFT code, r²SCAN single point (14 atoms, 72 k-points): 7 s on 4 vCPUs (AMD EPYC).", "Our DFT code, HSE06 single point (14 atoms, 72 k-points): 19 s on 16 vCPUs (AMD EPYC).", "Our DFT code, r²SCAN single point with band energies (14 atoms, 160 k-points, bands at 4 k-points): 11 s on 4 vCPUs (AMD EPYC).", "Our DFT code, r²SCAN DFPT Γ-point phonons, permittivity and Born charges with their ground state (14 atoms, 144 k-points, further k-points of its own for the field's response): 40 s on 16 vCPUs (AMD EPYC).", "pydefect, finite-size charge corrections, 47 runs: 2 to 7 s each on 4 vCPUs (AMD EPYC), summing to 2.1 min.", "Its runs, timed or not, include those on the perfect crystal, and the semilocal search for the defect's structures."]}}